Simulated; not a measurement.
{"formula": "FeF2·2H2O", "space_group": "C2/m", "property": "effective masses", "method": {"name": "r²SCAN+U+rVV10 without spin–orbit coupling or phonons, as the bare bands' conductivity masses, averaged over each edge's carriers at 300 K", "program": "The DFT code and BoltzTraP2 26.3.1"}, "notes": ["A carrier's mass is the harmonic mean over directions.", "The distance to the next band is the least at one k-point, among the states within 0.1 eV of the edge.", "The moments are held in their order, which a real crystal may have lost at 300 K. Another order, even of nearly the same energy, can halve or double a heavy mass.", "Values are capped at 50 mₑ. A heavier mass is only rough, and the interpolation's noise can make it far too light.", "These masses can depend strongly on the U, and with the same U two codes differed by a quarter in one of our tests. Real carriers in such a crystal may hop as small polarons, which are left out.", "The remaining notes are on the crystal's structure and ground state.", "In our tests on oxides, the gap in r²SCAN with a U missed measured ones by 0.5 eV on average, and was about as often too wide as too narrow.", "r²SCAN+U+rVV10 can choose the wrong magnetic order, or give one to a crystal that really has none."], "caution": "Some of these results are doubtful; see the notes after them.", "structure": {"cell": {"a": 6.292, "b": 7.805, "c": 3.176, "beta": 100.72}, "sites": [["Fe", "2a", 0, 0, 0], ["O", "4g", 0, 0.2666, 0], ["H", "8j", 0.1044, 0.3406, 0.1807], ["F", "4i", 0.2208, 0, 0.5969]], "relaxed_in": "r²SCAN+U+rVV10 (U = 2.5 eV on Fe)", "starting_structure": "a calculated one, made by putting other elements into a structure from the Materials Project or the Crystallography Open Database and relaxing it with the learned potential PET-OMat"}, "values": {"electron_mass_mₑ": 0.7, "electron_masses_by_direction_mₑ": {"along c": 0.67, "along b": 0.69, "normal to the bc plane": 0.76}, "electron_density_of_states_mass_mₑ": 0.64, "effective_density_of_conduction_states_at_300_K_per_cm3": 1.3e+19, "distance_to_the_next_conduction_band_of_its_spin_eV": 0.23, "hole_mass_mₑ": 20, "hole_masses_by_direction_mₑ": {"along c": 6.8, "along b": "over 50", "normal to the bc plane": "over 50"}, "hole_density_of_states_mass_mₑ": 18, "effective_density_of_valence_states_at_300_K_per_cm3": 2e+21, "distance_to_the_next_valence_band_of_its_spin_eV": 1.61}, "ground_state": {"method": "r²SCAN+U+rVV10", "program": "dft", "energy_above_hull_meV_per_atom": 0, "magnetic_order": "antiferromagnetic"}, "notes_on_the_results": {"notes": ["Holes: 6.80 mₑ along c, 520 along b and 600 normal to the bc plane, with a harmonic mean of 19.9. Their density-of-states mass, with all bands and valleys, is 18.2 mₑ. At the edge's own wavevector, the next band of its spin lies 1.86 eV lower. Among the states within 0.1 eV of the edge, that vertical distance falls to about 1.61 eV.", "The magnetic cell is twice as large as the crystal's primitive cell. That folds the bands, so the next band can be the same one, brought from another wavevector."], "on_the_method": {"known_error": "We have no test on magnets or on bands as narrow as its holes', whose masses depend strongly on the functional and the U, and whose real carriers often hop as small polarons."}}, "run_times": {"this_property": ["r²SCAN+U+rVV10 single point with band energies, 5 runs (18 atoms, 240 k-points, spin-polarised): from 10 s (bands at 154 k-points) to 84 s (bands at 320 k-points) on 16 vCPUs, summing to 2.8 min.", "BoltzTraP2, band interpolation and Boltzmann transport (18 atoms, 6 bands, 336 irreducible k-points): 6 s on 4 vCPUs (AMD EPYC).", "Together these used 45 vCPU-minutes."]}}